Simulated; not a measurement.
{"formula": "Zn2GaO2N", "space_group": "Cmc2_1", "property": "refractive index and optical absorption", "method": {"name": "r²SCAN by independent particles, moved to HSE06's gap, without excitons, local fields, phonons or spin–orbit coupling", "program": "dft", "known_error": "In our tests on 54 crystals with direct gaps over 1.2 eV, it missed the refractive index measured below the gap by 3% on average, while Abbe numbers were about a quarter too high, and absorption near the edge was often only half the measured."}, "notes": ["The onsets share the error of HSE06's gap. In our tests on 150 semiconductors to which it gave 1 to 4 eV, HSE06 missed the measured gap by 0.3 eV on average, and was up to about 1 eV too narrow in ionic ones.", "The remaining notes are on the crystal's structure and ground state.", "The gap of an oxide of Zn, Cd, In or tetravalent Sn in r²SCAN is often half the real one."], "structure": {"cell": {"a": 9.607, "b": 5.591, "c": 5.229}, "sites": [["Zn", "8b", 0.1614, 0.1707, 0], ["Ga", "4a", 0, 0.3443, 0.494], ["O", "8b", 0.1602, 0.1729, 0.6117], ["N", "4a", 0, 0.3433, 0.133]], "relaxed_in": "r²SCAN", "starting_structure": "a calculated one from the Alexandria database"}, "values": {"refractive_index_at_long_wavelengths": 2.05, "electronic_permittivity": 4.2, "refractive_index_at_589_nm": 2.15, "refractive_index_at_589_nm_by_polarisation": {"along a": 2.13, "along b": 2.14, "along c": 2.16}, "birefringence_at_long_wavelengths": 0.023, "birefringence_at_589_nm": 0.03, "abbe_number": null, "onset_of_direct_absorption_at_1_per_μm_eV": 2.67, "onset_above_band_gap_eV": 0.03, "onset_of_direct_absorption_at_10_per_μm_eV": 3.45, "direct_absorption_at_589_nm_per_μm": 0, "efficiency_of_an_ideal_solar_cell_0.5_μm_thick_by_direct_absorption_percent": 9.3}, "ground_state": {"method": "r²SCAN", "program": "dft", "energy_above_hull_meV_per_atom": 18, "magnetic_order": "none"}, "notes_on_the_results": {"notes": ["Every transition is moved up by 1.07 eV, which makes the least direct gap 2.64 eV, as in HSE06. That is also its band gap.", "The transition across r²SCAN's least direct gap, at Γ, is allowed: its Kane energy 2|p|²/m is 4.6 eV, as a mean over polarisations (0.00 along a, 6.7 along b and 7.1 along c). That is summed over the 2 transitions within about 0.03 eV of the lowest. Another strong transition lies only 0.09 eV higher, and isn't counted.", "Some polarisation reaches 1 per μm at 2.64 eV, and at 2.73 eV all of them do, a spread of 0.08 eV. By axis, it is first reached at 2.73 eV along a, 2.64 eV along b and 2.66 eV along c.", "Up to 10 eV, the mean ε₂, smoothed, has a peak of 4.0 at 8.7 eV.", "The mean index rises by 0.1266 from 656 to 486 nm, for an Abbe number of 9.1, which doesn't count, since the crystal absorbs at or near those wavelengths.", "Sunlight (AM1.5G) offers 4.6 mA/cm² above the band gap of 2.64 eV, of which a film 500 nm thick on a mirror, with no reflection at its front, absorbs 4.3. With only the radiative loss of a perfect absorber with that gap, a film's efficiency would be 9.3%."]}, "run_times": {"this_property": ["HSE06 single point (12 atoms, 64 k-points): 33 s on 16 vCPUs (AMD EPYC).", "r²SCAN single point with independent-particle optics, 2 runs (12 atoms, 120 k-points): 25 s (1 k-point for the optics, 17 empty bands) and 3.5 min (33 empty bands) on 4 vCPUs (AMD EPYC).", "Together these used 24 vCPU-minutes."]}}